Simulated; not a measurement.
{"formula": "NaCa2ScCl8", "space_group": "P2/m", "property": "spin–orbit splittings at the band edges", "method": {"name": "r²SCAN with spin–orbit coupling", "program": "dft", "known_error": "In our tests on 11 semiconductors with no atom heavier than tellurium, r²SCAN's split-off energies were typically 5% under the measured ones (in Carrier and Wei, arXiv:cond-mat/0403409), while its gaps are usually too narrow, and its spin splittings have had only one test against measurement (Sakano et al., arXiv:1205.3005)."}, "notes": ["The bands, and so the gap, were made self-consistent with spin–orbit coupling, with no atom moved.", "The crystal has an inversion, which with time reversal keeps every level twofold, so no band's spins are split.", "Coordinates of k are in the reciprocal axes of the conventional cell.", "The remaining notes are on the crystal's structure and ground state.", "The gap of a halide in r²SCAN+rVV10 is typically 25 to 35% too narrow, by our tests."], "structure": {"cell": {"a": 6.021, "b": 8.112, "c": 6.348, "beta": 90.28}, "sites": [["Na", "1a", 0, 0, 0], ["Ca", "2l", 0.5, 0.2466, 0.5], ["Sc", "1b", 0, 0.5, 0], ["Cl", "2m", 0.2624, 0, 0.3385], ["Cl", "2n", 0.2475, 0.5, 0.3257], ["Cl", "4o", 0.2302, 0.2781, 0.8454]], "relaxed_in": "r²SCAN+rVV10", "starting_structure": "a calculated one from the Alexandria database"}, "values": {"r²SCAN_gap_without_the_coupling_eV": 4.19, "r²SCAN_gap_with_the_coupling_eV": 4.19, "valence_top_at": "zone-boundary point k = (0.5, 0, 0)", "conduction_bottom_at": "zone-boundary point k = (0.5, 0.5, −0.5)", "valence_spin_splitting_meV": 0, "valence_spin_splitting_coefficient_α_eV_Å": 0, "conduction_spin_splitting_meV": 0, "conduction_spin_splitting_coefficient_α_eV_Å": 0}, "ground_state": {"method": "r²SCAN+rVV10", "program": "dft", "energy_above_hull_meV_per_atom": 23, "magnetic_order": "none"}, "notes_on_the_results": {"notes": ["Without the coupling, the conduction edge at the zone-boundary point k = (0.5, 0.5, −0.5) has three levels within 218 meV. With it, the second pair of levels there lies 71 meV higher than the first, and the third 220 meV higher. The closest fit to one threefold level has a split-off energy of 24 meV. That doesn't count as a value, since unrelated levels can fit so small an energy by chance.", "Without the coupling, the valence edge isn't a threefold level that lies clear of the other bands, so it gets no split-off energy."]}, "run_times": {"this_property": ["r²SCAN single point, 2 runs (12 atoms): 7 s (36 k-points) and 16 s (120 k-points) on 4 vCPUs (Intel Xeon).", "r²SCAN single point with band energies, 2 runs (12 atoms, 36 k-points): 7 s (bands at 55 k-points) and 11 s (bands at 100 k-points) on 16 vCPUs (Intel Xeon).", "r²SCAN single point with band energies (12 atoms, 36 k-points, bands at 15 k-points): 11 s on 4 vCPUs (Intel Xeon).", "r²SCAN+SOC single point with band energies (12 atoms, 36 k-points, with a search for the band edges over many further k-points): 29 s on 16 vCPUs (Intel Xeon).", "Together these used 15 vCPU-minutes."]}}